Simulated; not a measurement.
{"formula": "YMgNi2In4", "space_group": "Amm2", "property": "plasma frequency and Fermi velocity", "method": {"name": "r²SCAN", "program": "The DFT code and BoltzTraP2 26.3.1", "known_error": "In our tests on 28 metals, its plasma frequencies missed the measured ones by 13% in the median and were mostly too high, most of all in the magnets Fe and FeSn, at 1.7 and 2.6 times the measured."}, "notes": ["BoltzTraP2 interpolated the bands from 1540 irreducible k-points. The sums over the Fermi surface are at 300 K, without spin–orbit coupling. The plasma frequency is Drude's, unscreened. All electrons are taken to have one mean free path λ, which isn't calculated. Correlations that make electrons heavier are left out."], "values": {"plasma_frequency_eV": 4.22, "rms_fermi_velocity_1e5_m_per_s": 5.78, "resistivity_times_mean_free_path_1e-16_ohm_m2": 17.1, "lowest_plasma_frequency_eV": 3.61, "highest_plasma_frequency_eV": 4.77, "resistivity_times_mean_free_path_along_best_axis_1e-16_ohm_m2": 14.1, "resistivity_times_mean_free_path_along_worst_axis_1e-16_ohm_m2": 21.4}, "structure": {"cell": {"a": 7.396, "b": 4.248, "c": 10.134}, "sites": [["Y", "2a", 0, 0, 0], ["Mg", "2b", 0.5, 0, 0.1261], ["Ni", "2a", 0, 0, 0.2801], ["Ni", "2b", 0.5, 0, 0.8536], ["In", "4c", 0.2063, 0, 0.7078], ["In", "4c", 0.3041, 0, 0.4171]], "relaxed_in": "r²SCAN", "starting_structure": "a calculated one from the Open Quantum Materials Database"}, "ground_state": {"method": "r²SCAN", "program": "dft", "energy_above_hull_meV_per_atom": 14, "magnetic_order": "none"}, "notes_on_the_results": {"notes": ["The plasma frequency is 4.77 eV along b, 4.19 along c and 3.61 along a, with a root mean square of 4.22. On their own k-mesh, these sums have 0.41 states per eV and atom at the Fermi level.", "The resistivity times λ is 14.1 × 10⁻¹⁶ Ω m² along b, 17.3 along c and 21.4 along a, with a harmonic mean of 17.1."]}, "run_times": {"this_property": ["r²SCAN single point with band energies (8 atoms, 288 k-points, bands at 102 k-points): 33 s on 4 vCPUs (AMD EPYC).", "r²SCAN single point with band energies, 6 runs (8 atoms, 288 k-points): from 14 s (bands at 228 k-points) to 43 s (bands at 1,540 k-points) on 16 vCPUs (AMD EPYC), summing to 2.4 min.", "BoltzTraP2, band interpolation and Boltzmann transport, 4 runs (8 atoms, 6 bands): from 7 s (102 irreducible k-points) to 21 s (1,540 irreducible k-points) on 4 vCPUs (AMD EPYC), summing to 45 s.", "Together these used 43 vCPU-minutes."]}}